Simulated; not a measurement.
{"formula": "Tl2TiO3", "space_group": "Pnma", "property": "electronic permittivity and Born charges", "method": {"name": "HSE06 perturbation theory, with the ions held, on the structure from r²SCAN", "program": "dft", "known_error": "In our tests of HSE06 on 19 crystals without moments, the electronic permittivity was typically 2% from the measured one, and at worst 35% too low."}, "notes": ["The indices and the reflectance, at normal incidence, hold well below the gap and above the vibrations, and the polarisability is by Clausius and Mossotti's relation. A single permittivity is a mean over directions, and the single index and the reflectance follow from the mean electronic permittivity. The principal indices are listed lowest first, and the birefringence is their spread.", "Tensors have x along a and y in the plane of a and b, and a Born tensor is that of the atom at its site's listed position, with a row for each direction of the field. An element's sites are numbered in the structure's order.", "The structure's stability wasn't tested in HSE06.", "The values leave out spin–orbit coupling.", "The remaining notes are on the crystal's structure and ground state.", "The gap in r²SCAN is typically 20 to 30% too narrow, by our tests.", "With spin–orbit coupling a gap in r²SCAN is usually too narrow, so it needn't be nearer the real one than the gap without."], "structure": {"cell": {"a": 12.559, "b": 3.793, "c": 9.744}, "sites": [["Tl", "4c", 0.1019, 0.25, 0.1393], ["Tl", "4c", 0.1538, 0.25, 0.7628], ["Ti", "4c", 0.4037, 0.25, 0.9645], ["O", "4c", 0.0546, 0.25, 0.4617], ["O", "4c", 0.3036, 0.25, 0.0937], ["O", "4c", 0.3448, 0.25, 0.7938]], "relaxed_in": "r²SCAN", "starting_structure": "a calculated one from the Materials Project"}, "values": {"electronic_permittivity": 4.88, "refractive_index": 2.21, "principal_refractive_indices": [2.174, 2.192, 2.264], "birefringence": 0.09, "reflectance_below_the_gap": 0.142, "electronic_polarisability_Å3_per_formula_unit": 15.6, "electronic_permittivity_tensor": [[4.8, 0, 0], [0, 4.72, 0], [0, 0, 5.12]], "born_charges_e": [{"site": "Tl1", "mean": 1.82, "tensor": [[1.95, 0, 0.23], [0, 1.81, 0], [0.23, 0, 1.72]]}, {"site": "Tl2", "mean": 1.78, "tensor": [[2.21, 0, 0.02], [0, 1.55, 0], [-0.01, 0, 1.59]]}, {"site": "Ti", "mean": 4.58, "tensor": [[3.61, 0, 0.21], [0, 4.77, 0], [-0.19, 0, 5.37]]}, {"site": "O1", "mean": -2.59, "tensor": [[-2.2, 0, 0.36], [0, -4.2, 0], [0.35, 0, -1.37]]}, {"site": "O2", "mean": -2.67, "tensor": [[-2.83, 0, 0.88], [0, -1.85, 0], [1.57, 0, -3.32]]}, {"site": "O3", "mean": -2.93, "tensor": [[-2.73, 0, -0.64], [0, -2.08, 0], [-0.81, 0, -3.99]]}]}, "ground_state": {"method": "r²SCAN", "program": "dft", "energy_above_hull_meV_per_atom": 0, "magnetic_order": "none"}, "run_times": {"this_property": ["HSE06 single point (24 atoms, 12 k-points): 29 s on 16 vCPUs (AMD EPYC).", "HSE06 DFPT permittivity and Born charges with their ground state (24 atoms, 12 k-points, further k-points of its own for the field's response): 93 s on 32 vCPUs (AMD EPYC).", "Together these used 57 vCPU-minutes."]}}